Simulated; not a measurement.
{"formula": "K2TlCdCl5", "space_group": "Immm", "property": "electric field gradients and quadrupole couplings", "method": {"name": "r²SCAN+rVV10", "program": "dft", "known_error": "In our tests on 74 crystals, 83 quadrupole couplings of various elements lay typically 10% from the measured ones, and within 25% four times in five, though small ones can be far off."}, "notes": ["The gradients are for atoms at rest. Vzz is the tensor's principal value of largest size. A coupling is the size of eQVzz/h, for the isotope's tabulated quadrupole moment Q (Stone, IAEA, INDC(NDS)-0833, 2021). A site's number counts its element's sites in the structure's order.", "Spin–orbit coupling is left out, which can move the gradients at and beside Tl. In our tests it moved some heavy elements' by next to nothing, and Bi's in Bi₂Se₃ by over half.", "We haven't compared a gradient at Tl with measurement, so the known error doesn't cover it.", "The remaining notes are on the crystal's structure and ground state.", "Without spin–orbit coupling, the gap in r²SCAN+rVV10 of a halide of Tl or Pb is typically about 10% too narrow.", "With spin–orbit coupling a gap in r²SCAN+rVV10 is usually too narrow, so it needn't be nearer the real one than the gap without."], "structure": {"cell": {"a": 5.004, "b": 7.23, "c": 14.8}, "sites": [["K", "4i", 0, 0, 0.2948], ["Tl", "2b", 0, 0.5, 0.5], ["Cd", "2d", 0.5, 0, 0.5], ["Cl", "2c", 0.5, 0.5, 0], ["Cl", "8l", 0, 0.2477, 0.1278]], "relaxed_in": "r²SCAN+rVV10", "starting_structure": "a calculated one from the Alexandria database"}, "values": {"sites": {"K": {"Vzz_1e21_V_per_m2": -1.46, "asymmetry": 0.23, "isotope": "39K", "quadrupole_coupling_size_MHz": 2.13, "highest_NQR_line_MHz": 1.07}, "Tl": {"Vzz_1e21_V_per_m2": 3.72, "asymmetry": 0.63}, "Cd": {"Vzz_1e21_V_per_m2": 1.2, "asymmetry": 0.6}, "Cl1": {"Vzz_1e21_V_per_m2": 10.5, "asymmetry": 0.14, "Vzz_axis": "along a (towards a neighbouring Cd)", "isotope": "35Cl", "quadrupole_coupling_size_MHz": 20.8, "highest_NQR_line_MHz": 10.5}, "Cl2": {"Vzz_1e21_V_per_m2": 4.91, "asymmetry": 0.42, "Vzz_axis": "towards a neighbouring Cd", "isotope": "35Cl", "quadrupole_coupling_size_MHz": 9.7, "highest_NQR_line_MHz": 4.99}}}, "ground_state": {"method": "r²SCAN+rVV10", "program": "dft", "energy_above_hull_meV_per_atom": 57, "magnetic_order": "none"}, "notes_on_the_results": {"notes": ["By Löwdin's projections, Cl1's p orbital along the axis of Vzz holds 1.82 electrons, and the two across it 1.94 each on average; Cl2's p orbital along the axis of Vzz holds 1.87 electrons, and the two across it 1.92 each on average. These counts move charge from anions to cations, so they compare only between sites with like neighbours, and to about 0.03 electron. In our tests an imbalance of under 0.2 electron followed the gradient poorly."]}, "run_times": {"this_property": ["r²SCAN+rVV10 single point with electric field gradients (9 atoms, 135 k-points): 20 s on 4 vCPUs (Intel Xeon).", "r²SCAN+rVV10 single point (9 atoms, 135 k-points): 28 s on 4 vCPUs (Intel Xeon).", "Together these used 3.2 vCPU-minutes."]}}